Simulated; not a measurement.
{"material": "Pm-3m Ti₃InN(100) on I4/mmm TiH₂(101)", "family": "joints between two conductors", "design": {"substrate": "TiH2", "film": "Ti3InN", "fit": 1}, "method": "One abrupt interface between two stoichiometric slabs in vacuum, at 0 K, with the film strained to the substrate. Indices are on the axes of each space group's standard setting. Each crystal was relaxed beforehand in r²SCAN+rVV10 in VASP. The learned potential PET-MAD ranked its faces and endings, and with D3 chose the arrangement, and but for magnetic metals and some other magnets set the film's thinning and inner displacements and each slab's far face, which DFT holds as they are. r²SCAN+rVV10 in our DFT code (PAW, 480 eV, dipole correction) relaxed up to 6 Å on each side of the interface, and the same atoms of each slab alone, for up to three pairs of endings. The values are those of the pair with the highest work of separation less the cost of its two cuts, which is the potential's less what the bare slabs gain in DFT.", "check_against_measurements": {"summary": "The works were compared with published values for 30 pairs. The 6 pairs of solid elements, whose values rest on estimated surface energies, were 0.27 J/m² off (root mean square), but the 24 of a metal on a carbide, nitride or boride, mostly measured as liquid drops and then raised by 28% (the median by which the solid metals' calculated surface energies exceed their liquids' measured surface tensions), were 1.3 J/m² too high on average, and their differences hardly beat predicting none (1.15 against 1.26 J/m²). The work functions of 41 faces, nearly all of elements, were 0.31 eV off, and 0.11 eV too low on average. Works between other compounds, and the distance, are unchecked. About a fifth of the library was added after this comparison: most of its magnets, ordered alloys and semimetals, every crystal of over 24 atoms, and those with Pr, Nd or a noble gas.", "properties": {"work of separation": {"bar": "missed, with an error in a change of 1.18 J/m², against a bar of 0.45 and 1.44 for predicting no change", "least_change_taken_as_resolved": "1.45 J/m²"}, "contact potential": {"bar": "missed, with an error in a change of 0.41 eV, against a bar of 0.30 and 0.82 for predicting no change", "least_change_taken_as_resolved": "0.45 eV"}}}, "warnings": ["Nothing tests how far the two crystals would react in time, or whether this interface could be grown. Other faces, endings or oxygen contents can give very different values."], "substrate": {"formula": "TiH2", "space_group": "I4/mmm", "lattice_lengths_A": [3.194, 3.194, 4.168], "face": "(101)", "cells_in_the_ending": 1, "outer_planes_before_relaxing": "H, Ti at 0.6 Å, H at 1.3 Å, H at 2.5 Å", "on_the_relaxed_bare_face": "each element's outermost atom lies at a depth of 0.0 Å for H and 0.8 Å for Ti", "bare_work_function_eV": 4.14}, "film": {"formula": "Ti3InN", "space_group": "Pm-3m", "lattice_lengths_A": [4.179, 4.179, 4.179], "face": "(100)", "cells_in_the_ending": 1, "outer_planes_before_relaxing": "Ti₂N, TiIn at 2.1 Å", "on_the_relaxed_bare_face": "each element's outermost atom lies at a depth of 0.0 Å for N, 0.3 Å for Ti and 2.3 Å for In", "note": "The lattice lengths are the unstrained crystal's, and the bare levels the strained film's.", "bare_work_function_eV": 3.57}, "fit": "6 cells of Ti₃InN(100) on 12 of TiH₂(101), with [01-2] along [11-1], in 100.6 Å² and 234 atoms; the film is strained by −1.1% and −2.8% in the plane and +2.8% along its normal", "values": {"work_of_separation_J_per_m2": 2.64, "shortest_distance_across_A": 1.85, "contact_potential_eV": -0.57}, "standard_errors": {}, "definitions": {"work_of_separation_J_per_m2": "The energy to part the interface into two relaxed slabs, with the film still strained.", "shortest_distance_across_A": "The shortest distance between an atom of the substrate and one of the film.", "contact_potential_eV": "The film's work function less the substrate's, on the bare faces that join."}, "search": ["the learned potential PET-MAD, with D3's dispersion, relaxed 32 placings of 2 pairs of endings, and has a work of separation of 2.88 J/m² for this one", "TiH₂ ends, before relaxing and in one cell of its face, in H, Ti at 0.6 Å, H at 1.3 Å, H at 2.5 Å", "Ti₃InN ends, before relaxing and in one cell of its face, in Ti₂N, TiIn at 2.1 Å"], "other_endings": ["in the same DFT with Ti₃InN ending in TiIn, Ti₂N at 2.1 Å, which ranks 0.58 J/m² behind: contact potential +0.26 eV and work of separation 2.02 J/m², with a bare work function of 4.40 eV for Ti₃InN and Ti–H nearest across (its joined cell's furthest atom, of H, moved 0.46 Å)"], "bonding": "shortest distance across 1.85 Å (Ti–H, the film's atom first); contacts within 1.17 times their covalent radii and 0.7 Å of both atoms' shortest: Ti–H 10.9 per nm² at 1.85–1.98 Å, N–Ti 5.0 per nm² at 2.20–2.60 Å, Ti–Ti 2.0 per nm² at 2.92–2.95 Å", "structure": {"cell_A": [[9.219, 0.0, 0.0], [3.566, 10.915, 0.0], [0.0, 0.0, 35.84]], "symbols": "H Ti H H Ti H H Ti H H Ti H H Ti H H Ti H H Ti H H Ti H H Ti H H Ti H H Ti H H Ti H H Ti H H Ti H H Ti H H Ti H H Ti H H Ti H H Ti H H Ti H H Ti H H Ti H H Ti H H Ti H H Ti H H Ti H H Ti H H Ti H H Ti H H Ti H H Ti H H Ti H H Ti H H Ti H H Ti H H Ti H H Ti H H Ti H H Ti H H Ti H H Ti H H Ti H H Ti H H Ti H H Ti H H Ti H H Ti H H Ti H Ti In Ti Ti N Ti In Ti Ti N Ti In Ti Ti N Ti In Ti Ti N Ti In Ti Ti N Ti In Ti Ti N Ti In Ti Ti N Ti In Ti Ti N Ti In Ti Ti N Ti In Ti Ti N Ti In Ti Ti N Ti In Ti Ti N Ti In Ti Ti N Ti In Ti Ti N Ti In Ti Ti N Ti In Ti Ti N Ti In Ti Ti N Ti In Ti Ti N", "substrate_atoms": 144, "positions_from_the_learned_potential_A": [[0.51, 1.54, 7.12], [8.22, 2.46, 7.9], [1.96, 0.66, 8.49], [8.16, 2.5, 9.74], [1.89, 0.71, 10.4], [9.58, 1.64, 11.01], [1.82, 0.72, 12.29], [9.55, 1.67, 12.94], [8.04, 2.65, 13.49], [9.59, 1.68, 14.84], [12.68, 10.85, 15.63], [1.52, 0.68, 16.14], [3.58, 1.54, 7.12], [2.08, 2.46, 7.9], [5.03, 0.66, 8.49], [2.01, 2.5, 9.74], [4.96, 0.71, 10.4], [3.43, 1.64, 11.01], [4.9, 0.77, 12.27], [3.35, 1.69, 12.87], [1.87, 2.6, 13.62], [3.4, 1.63, 14.74], [6.54, 10.71, 15.29], [4.61, 0.77, 15.9], [2.17, 4.27, 7.12], [9.88, 5.19, 7.9], [3.62, 3.39, 8.49], [9.82, 5.23, 9.74], [3.55, 3.44, 10.4], [2.02, 4.37, 11.01], [3.49, 3.5, 12.29], [1.97, 4.4, 12.97], [9.71, 5.37, 13.64], [1.99, 4.34, 14.88], [2.01, 2.49, 15.65], [3.65, 3.43, 16.11], [6.66, 1.54, 7.12], [5.15, 2.46, 7.9], [8.1, 0.66, 8.49], [5.09, 2.5, 9.74], [8.04, 0.71, 10.4], [6.51, 1.64, 11.01], [8.01, 0.74, 12.29], [6.49, 1.72, 12.82], [4.94, 2.63, 13.41], [6.59, 1.78, 14.64], [6.2, 0.06, 15.25], [7.64, 1.07, 16.0], [5.24, 4.27, 7.12], [3.74, 5.19, 7.9], [6.69, 3.39, 8.49], [3.67, 5.23, 9.74], [6.62, 3.44, 10.4], [5.09, 4.37, 11.01], [6.61, 3.53, 12.28], [5.06, 4.45, 12.87], [3.54, 5.32, 13.56], [5.19, 4.41, 14.74], [5.07, 2.58, 15.28], [6.61, 3.56, 15.95], [3.83, 7.0, 7.12], [11.54, 7.92, 7.9], [5.28, 6.12, 8.49], [11.48, 7.96, 9.74], [5.21, 6.17, 10.4], [3.68, 7.1, 11.01], [5.14, 6.24, 12.3], [3.6, 7.12, 12.95], [11.3, 8.07, 13.57], [3.51, 7.05, 14.84], [3.6, 5.17, 15.47], [5.19, 6.03, 16.06], [8.32, 4.27, 7.12], [6.81, 5.19, 7.9], [9.76, 3.39, 8.49], [6.74, 5.23, 9.74], [9.7, 3.44, 10.4], [8.16, 4.37, 11.01], [9.67, 3.47, 12.3], [8.18, 4.46, 12.9], [6.63, 5.35, 13.49], [8.33, 4.53, 14.77], [8.17, 2.77, 15.42], [9.73, 3.55, 16.33], [6.9, 7.0, 7.12], [5.4, 7.92, 7.9], [8.35, 6.12, 8.49], [5.33, 7.96, 9.74], [8.28, 6.17, 10.4], [6.75, 7.1, 11.01], [8.21, 6.25, 12.3], [6.67, 7.18, 12.94], [5.12, 8.03, 13.66], [6.65, 7.24, 14.86], [6.81, 5.4, 15.39], [8.25, 6.45, 16.21], [5.49, 9.73, 7.12], [3.98, 10.65, 7.9], [6.94, 8.85, 8.49], [3.92, 10.69, 9.74], [6.87, 8.9, 10.4], [5.34, 9.83, 11.01], [6.76, 8.95, 12.29], [5.21, 9.84, 12.96], [3.69, 10.8, 13.63], [4.97, 9.77, 14.87], [4.97, 7.9, 15.68], [6.46, 8.96, 16.1], [9.98, 7.0, 7.12], [8.47, 7.92, 7.9], [2.2, 6.12, 8.49], [8.4, 7.96, 9.74], [2.14, 6.17, 10.4], [9.82, 7.1, 11.01], [2.06, 6.2, 12.31], [9.74, 7.14, 12.95], [8.22, 8.09, 13.59], [9.67, 7.2, 14.85], [9.78, 5.41, 15.68], [2.19, 6.31, 16.04], [8.56, 9.73, 7.12], [7.06, 10.65, 7.9], [10.01, 8.85, 8.49], [6.99, 10.69, 9.74], [9.94, 8.9, 10.4], [8.41, 9.83, 11.01], [9.87, 8.93, 12.29], [8.32, 9.86, 12.85], [6.8, 10.8, 13.44], [8.22, 9.97, 14.72], [8.18, 8.28, 15.56], [9.79, 9.23, 16.01], [11.64, 9.73, 7.12], [10.13, 10.65, 7.9], [3.86, 8.85, 8.49], [10.06, 10.69, 9.74], [3.8, 8.9, 10.4], [11.48, 9.83, 11.01], [3.71, 8.9, 12.3], [11.42, 9.86, 12.9], [9.88, 10.81, 13.39], [11.27, 9.92, 14.77], [11.19, 8.11, 15.48], [3.5, 9.02, 16.1], [6.35, 3.75, 28.5], [5.46, 1.02, 28.72], [7.29, 1.94, 26.52], [4.51, 2.84, 26.52], [6.34, 3.75, 26.42], [6.35, 3.75, 24.33], [5.46, 1.03, 24.33], [7.28, 1.92, 22.21], [4.49, 2.86, 22.21], [6.34, 3.76, 22.29], [6.32, 3.75, 20.23], [5.48, 1.02, 20.07], [7.06, 1.76, 17.72], [4.4, 3.17, 17.84], [6.25, 3.72, 18.29], [10.02, 5.57, 28.5], [9.12, 2.84, 28.72], [1.74, 3.76, 26.52], [8.18, 4.66, 26.52], [10.01, 5.57, 26.42], [10.02, 5.57, 24.33], [9.12, 2.85, 24.33], [1.73, 3.76, 22.2], [8.19, 4.66, 22.22], [10.02, 5.57, 22.19], [9.97, 5.54, 20.04], [9.1, 2.8, 20.05], [1.62, 3.77, 17.94], [8.05, 4.45, 17.84], [9.92, 5.53, 17.88], [4.46, 7.39, 28.5], [3.57, 4.66, 28.72], [5.41, 5.58, 26.52], [2.63, 6.48, 26.52], [4.46, 7.39, 26.42], [4.47, 7.39, 24.33], [3.57, 4.67, 24.33], [5.4, 5.6, 22.22], [2.62, 6.49, 22.21], [4.45, 7.4, 22.22], [4.5, 7.45, 20.1], [3.55, 4.73, 20.07], [5.53, 5.71, 17.87], [2.67, 6.49, 17.82], [4.6, 7.47, 17.95], [8.13, 9.21, 28.5], [7.24, 6.48, 28.72], [9.08, 7.4, 26.52], [6.29, 8.3, 26.52], [8.13, 9.21, 26.42], [8.13, 9.21, 24.33], [7.24, 6.48, 24.33], [9.08, 7.38, 22.2], [6.3, 8.31, 22.22], [8.13, 9.21, 22.21], [8.18, 9.23, 20.08], [7.24, 6.5, 20.08], [8.92, 7.24, 17.87], [6.35, 8.61, 17.93], [8.26, 9.24, 17.96], [8.23, 0.12, 28.5], [10.91, 8.3, 28.72], [3.52, 9.21, 26.52], [9.96, 10.12, 26.52], [8.23, 0.12, 26.42], [8.23, 0.12, 24.33], [10.91, 8.3, 24.33], [3.53, 9.22, 22.2], [9.97, 10.09, 22.19], [8.23, 0.11, 22.22], [8.24, 0.06, 20.1], [10.92, 8.26, 20.03], [3.59, 9.19, 17.94], [10.15, 9.87, 17.74], [8.33, 0.1, 17.99], [2.68, 1.94, 28.5], [5.36, 10.12, 28.72], [3.62, 0.12, 26.52], [0.84, 1.02, 26.52], [2.68, 1.93, 26.42], [2.68, 1.94, 24.33], [5.36, 10.12, 24.33], [3.65, 0.14, 22.21], [0.84, 1.02, 22.2], [2.67, 1.94, 22.2], [2.72, 1.97, 20.07], [5.4, 10.16, 20.1], [4.1, 0.39, 17.63], [0.98, 0.96, 17.92], [2.73, 2.0, 17.93]], "relaxed_positions_A": [[0.51, 1.54, 7.12], [8.22, 2.46, 7.9], [1.96, 0.66, 8.49], [8.16, 2.5, 9.74], [1.89, 0.71, 10.4], [9.58, 1.64, 11.01], [1.81, 0.72, 12.29], [9.55, 1.66, 12.98], [8.04, 2.65, 13.53], [9.55, 1.71, 14.88], [12.67, 10.87, 15.63], [1.5, 0.73, 16.19], [3.58, 1.54, 7.12], [2.08, 2.46, 7.9], [5.03, 0.66, 8.49], [2.01, 2.5, 9.74], [4.96, 0.71, 10.4], [3.43, 1.64, 11.01], [4.89, 0.76, 12.27], [3.34, 1.69, 12.9], [1.87, 2.6, 13.65], [3.37, 1.65, 14.79], [6.51, 10.75, 15.33], [4.59, 0.79, 15.95], [2.17, 4.27, 7.12], [9.88, 5.19, 7.9], [3.62, 3.39, 8.49], [9.82, 5.23, 9.74], [3.55, 3.44, 10.4], [2.02, 4.37, 11.01], [3.49, 3.49, 12.3], [1.97, 4.4, 12.98], [9.71, 5.37, 13.66], [1.99, 4.37, 14.91], [1.98, 2.52, 15.65], [3.6, 3.44, 16.14], [6.66, 1.54, 7.12], [5.15, 2.46, 7.9], [8.1, 0.66, 8.49], [5.09, 2.5, 9.74], [8.04, 0.71, 10.4], [6.51, 1.64, 11.01], [8.0, 0.76, 12.29], [6.46, 1.73, 12.86], [4.93, 2.63, 13.46], [6.54, 1.8, 14.69], [6.16, 0.07, 15.3], [7.62, 1.05, 16.05], [5.24, 4.27, 7.12], [3.74, 5.19, 7.9], [6.69, 3.39, 8.49], [3.67, 5.23, 9.74], [6.62, 3.44, 10.4], [5.09, 4.37, 11.01], [6.61, 3.53, 12.29], [5.05, 4.44, 12.9], [3.53, 5.32, 13.61], [5.16, 4.42, 14.79], [5.03, 2.58, 15.33], [6.59, 3.53, 16.08], [3.83, 7.0, 7.12], [11.54, 7.92, 7.9], [5.28, 6.12, 8.49], [11.48, 7.96, 9.74], [5.21, 6.17, 10.4], [3.68, 7.1, 11.01], [5.14, 6.24, 12.3], [3.6, 7.13, 12.98], [11.3, 8.08, 13.6], [3.5, 7.09, 14.88], [3.6, 5.2, 15.53], [5.18, 6.09, 16.12], [8.32, 4.27, 7.12], [6.81, 5.19, 7.9], [9.76, 3.39, 8.49], [6.74, 5.23, 9.74], [9.7, 3.44, 10.4], [8.16, 4.37, 11.01], [9.67, 3.48, 12.32], [8.17, 4.46, 12.94], [6.62, 5.36, 13.56], [8.29, 4.52, 14.81], [8.1, 2.75, 15.45], [9.68, 3.54, 16.38], [6.9, 7.0, 7.12], [5.4, 7.92, 7.9], [8.35, 6.12, 8.49], [5.33, 7.96, 9.74], [8.28, 6.17, 10.4], [6.75, 7.1, 11.01], [8.21, 6.25, 12.31], [6.66, 7.17, 12.96], [5.11, 8.04, 13.67], [6.66, 7.21, 14.88], [6.78, 5.38, 15.47], [8.22, 6.48, 16.22], [5.49, 9.73, 7.12], [3.98, 10.65, 7.9], [6.94, 8.85, 8.49], [3.92, 10.69, 9.74], [6.87, 8.9, 10.4], [5.34, 9.83, 11.01], [6.75, 8.94, 12.3], [5.2, 9.84, 12.97], [3.69, 10.79, 13.65], [4.97, 9.79, 14.88], [4.96, 7.93, 15.69], [6.48, 8.98, 16.12], [9.98, 7.0, 7.12], [8.47, 7.92, 7.9], [2.2, 6.12, 8.49], [8.4, 7.96, 9.74], [2.14, 6.17, 10.4], [9.82, 7.1, 11.01], [2.07, 6.21, 12.32], [9.75, 7.15, 12.96], [8.22, 8.09, 13.61], [9.69, 7.2, 14.88], [9.75, 5.39, 15.75], [2.14, 6.31, 16.08], [8.56, 9.73, 7.12], [7.06, 10.65, 7.9], [10.01, 8.85, 8.49], [6.99, 10.69, 9.74], [9.94, 8.9, 10.4], [8.41, 9.83, 11.01], [9.86, 8.93, 12.3], [8.3, 9.87, 12.88], [6.77, 10.78, 13.47], [8.18, 9.99, 14.78], [8.2, 8.28, 15.54], [9.75, 9.24, 16.03], [11.64, 9.73, 7.12], [10.13, 10.65, 7.9], [3.86, 8.85, 8.49], [10.06, 10.69, 9.74], [3.8, 8.9, 10.4], [11.48, 9.83, 11.01], [3.69, 8.91, 12.31], [11.4, 9.88, 12.93], [9.87, 10.82, 13.44], [11.27, 9.93, 14.81], [11.18, 8.14, 15.53], [3.5, 9.04, 16.17], [6.33, 3.77, 28.61], [5.43, 1.04, 28.83], [7.27, 1.95, 26.62], [4.49, 2.86, 26.62], [6.32, 3.77, 26.52], [6.33, 3.77, 24.44], [5.43, 1.04, 24.44], [7.24, 1.92, 22.3], [4.47, 2.9, 22.3], [6.32, 3.77, 22.35], [6.32, 3.76, 20.27], [5.45, 1.04, 20.16], [7.0, 1.71, 17.76], [4.33, 3.27, 17.88], [6.21, 3.75, 18.31], [9.99, 5.59, 28.61], [9.1, 2.86, 28.83], [1.72, 3.77, 26.62], [8.16, 4.68, 26.62], [9.99, 5.59, 26.52], [9.99, 5.59, 24.44], [9.1, 2.86, 24.44], [1.71, 3.77, 22.28], [8.18, 4.66, 22.31], [9.99, 5.58, 22.28], [9.95, 5.56, 20.1], [9.08, 2.8, 20.15], [1.59, 3.76, 18.0], [8.04, 4.38, 17.91], [9.87, 5.52, 17.95], [4.44, 7.41, 28.61], [3.55, 4.68, 28.83], [5.39, 5.59, 26.62], [2.6, 6.5, 26.62], [4.44, 7.41, 26.52], [4.44, 7.41, 24.44], [3.55, 4.68, 24.44], [5.4, 5.62, 22.3], [2.61, 6.5, 22.29], [4.45, 7.42, 22.3], [4.47, 7.44, 20.15], [3.52, 4.75, 20.14], [5.55, 5.78, 17.93], [2.63, 6.5, 17.86], [4.56, 7.51, 17.99], [8.11, 9.23, 28.61], [7.22, 6.5, 28.83], [9.05, 7.41, 26.62], [6.27, 8.32, 26.62], [8.1, 9.23, 26.52], [8.11, 9.23, 24.44], [7.22, 6.5, 24.44], [9.04, 7.39, 22.28], [6.27, 8.36, 22.29], [8.12, 9.23, 22.29], [8.14, 9.25, 20.12], [7.21, 6.52, 20.17], [8.8, 7.2, 17.89], [6.3, 8.71, 17.97], [8.21, 9.23, 17.97], [8.21, 0.13, 28.61], [10.89, 8.32, 28.83], [3.5, 9.23, 26.62], [9.94, 10.13, 26.62], [8.21, 0.13, 26.52], [8.21, 0.13, 24.44], [10.89, 8.32, 24.44], [3.49, 9.22, 22.3], [9.95, 10.1, 22.29], [8.21, 0.12, 22.31], [8.16, 0.09, 20.17], [10.89, 8.26, 20.11], [3.54, 9.2, 18.03], [10.13, 9.8, 17.8], [8.28, 0.1, 18.05], [2.66, 1.95, 28.61], [5.33, 10.13, 28.83], [3.6, 0.13, 26.62], [0.82, 1.04, 26.62], [2.65, 1.95, 26.52], [2.66, 1.95, 24.44], [5.33, 10.14, 24.44], [3.64, 0.16, 22.29], [0.83, 1.03, 22.29], [2.66, 1.96, 22.29], [2.71, 1.98, 20.13], [5.36, 10.19, 20.18], [4.09, 0.44, 17.71], [0.96, 0.96, 18.0], [2.71, 2.02, 17.96]], "largest_force_eV_per_A": 0.072}, "run_times": ["structure search with the learned potential PET-MAD and D3 (234 atoms): 483 s on 16 vCPUs (AMD EPYC).", "r²SCAN+rVV10 relaxation of a slab in our DFT code, 5 runs (90 to 234 atoms): 144 to 576 s each on 16 vCPUs (AMD EPYC, Intel Xeon).", "r²SCAN+rVV10 single point of a slab in our DFT code, 2 runs (234 atoms): 223 to 276 s each on 60 vCPUs (AMD EPYC, Intel Xeon).", "r²SCAN+rVV10 single point of a slab in our DFT code, 3 runs (90 to 144 atoms): 63 to 135 s each on 16 vCPUs (AMD EPYC, Intel Xeon)."]}